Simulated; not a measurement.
{"formula": "Ba2Pt7Al12", "space_group": "P-6", "property": "orbital make-up of the electronic states", "method": {"name": "r²SCAN, with Löwdin's projections of the states", "program": "our DFT code", "known_error": "In our tests on 61 crystals, our DFT code and VASP agreed within 0.05 eV on a centre and 1 point on a share nine times in ten, but another choice of orbitals often changes a share by 10 to 60% of itself, and typically moves a centre by 0.1 eV, or by 0.3 for an early metal's d and 0.7 for a metal's p."}, "notes": ["Our DFT code projects the states on free atoms' orbitals, made orthogonal by Löwdin's method, and our own script averages over energy, so counts and shares are approximate.", "A shell's centre is the mean energy of the middle 80% of its filled states, over all its element's atoms, and its marks are the means around their 10% and 90% points. Its count includes its share of the bonds, so a formally empty shell has one too.", "Energies are from the Fermi level, and states are counted down to −12 eV, or −17 for Ba 5p and Al 3p. A shell may have gaps between its marks, so its centre is a mean and needn't be a level. Weight in a distant band can pull a mark far out, and the centre too.", "Densities of states are of both spins, and are converged to about 5%, except beside narrow peaks and in dips. Those at the Fermi level are averaged over about 0.1 eV, so beside a steep edge they take in its tail.", "The rest of the states lies in shells that aren't named, such as most elements' outer s, or in no orbital, as between the atoms. Most metals' empty p shells aren't projected on, so their neighbours' counts and shares take in part of that weight.", "The empty d shell of Ba is projected on for the shares, and not for the counts.", "The d shell of Ba is wide enough to take in part of the neighbours' states, so its weight at the Fermi level can be too high.", "These states are calculated without spin–orbit coupling, which would split Ba 5p and Pt 5d."], "values": {"filled_shells": {"Ba 5p": {"electrons_per_atom": 5.9, "centre_eV": -13.11, "lower_mark_eV": -13.3, "upper_mark_eV": -10.6}, "Pt 5d": {"electrons_per_atom": 9.1, "centre_eV": -4.08, "lower_mark_eV": -5.8, "upper_mark_eV": -2.5}, "Al 3p": {"electrons_per_atom": 2.2, "centre_eV": -3.88, "lower_mark_eV": -8.3, "upper_mark_eV": -0.5}}, "states_at_the_fermi_level_per_eV_per_atom": 0.37, "mean_states_per_eV_per_atom_in_ranges_from_the_fermi_level": {"−1.5 to 0 eV": 0.38, "−0.3 to 0 eV": 0.41, "0 to 0.3 eV": 0.27, "0 to 1.5 eV": 0.26}, "shares_at_the_fermi_level_percent": {"Al 3p": 57, "Pt 5d": 17, "Ba 5d": 10, "the rest": 16}, "states_at_the_fermi_level_per_eV_per_atom_of_its_element": {"Ba 5d": 0.4, "Pt 5d": 0.19, "Al 3p": 0.37}}, "structure": {"cell": {"a": 10.109, "c": 4.225}, "sites": [["Ba", "1a", 0, 0, 0], ["Ba", "1d", "1/3", "2/3", 0.5], ["Pt", "1e", "2/3", "1/3", 0], ["Pt", "3j", 0.0205, 0.4411, 0], ["Pt", "3k", 0.257, 0.2463, 0.5], ["Al", "3j", 0.1391, 0.7533, 0], ["Al", "3j", 0.3823, 0.2094, 0], ["Al", "3k", 0.018, 0.2808, 0.5], ["Al", "3k", 0.5442, 0.4189, 0.5]], "relaxed_in": "r²SCAN", "starting_structure": "a calculated one from the Alexandria database"}, "ground_state": {"method": "r²SCAN", "program": "our DFT code", "energy_above_hull_meV_per_atom": 36, "magnetic_order": "none"}, "notes_on_the_results": {"notes": ["Within 1.5 eV of the Fermi level the density of states, per eV and atom and averaged over about 0.1 eV, is highest (0.45) at −0.40 eV. Within 1.5 eV of the Fermi level it is lowest (0.21) at +0.30 eV."]}, "run_times": {"this_property": ["Our DFT code, r²SCAN single point with density of states, 2 runs (21 atoms, 144 k-points, 1,024-point k-mesh for the density of states): 55 to 65 s each on 16 vCPUs (AMD EPYC).", "Of these, the runs added for the analysis of the shells (methods run: r²SCAN) used 15 vCPU-minutes.", "Of these, the runs added for the analysis of the Fermi level (methods run: r²SCAN) used 17 vCPU-minutes.", "A calculation may also rest on runs that weren't added for it."]}}